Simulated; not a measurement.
{"formula": "MnFeTi(PO4)3", "space_group": "R3c", "property": "phonon spectrum", "method": {"name": "harmonic phonons by finite displacements in r²SCAN+U", "program": "The DFT code for the forces and phonopy 4.13 for the interpolation, with our own scripts for the force constants and sums", "known_error": "In our tests of r²SCAN on magnetic insulators, mostly with a U, the highest optical frequency at Γ, without any longitudinal shift, was typically 1% from the measured one and at worst 35% (17 crystals), and the entropy, which lacks the spins' part, up to 22% too low (4)."}, "notes": ["The force constants are from frozen waves at 4 distinct wavevectors, on a superlattice that is at least 17 Å across.", "The LO–TO splitting is from Born charges and ε∞ found by perturbation theory with PBEsol+U, on the crystal as relaxed in PBEsol+U, with a U of 3.5 eV on Fe and 3.9 eV on Mn, so the longitudinal modes and the highest frequency are less sure than the rest.", "The optical frequencies at Γ are without the shift of the longitudinal modes.", "The sums over the modes are given whether or not the crystal survives to each temperature, and leave out anharmonicity, thermal expansion and the spins' part.", "An instability between the calculated wavevectors could be missed, as could a weak one to a uniform strain.", "The Debye temperature is that of a Debye spectrum with the same mean frequency, and can lie far from the usual one, which rests on the sound waves.", "The dispersion's lines are in the reciprocal axes of the conventional cell, and run from Γ up to the wave that doubles the primitive cell. A point with * is interpolated, which is least sure for the lowest branches, and can make a real mode imaginary. At ζ = 0 the longitudinal modes have their shift for that direction. Only the lowest and the highest modes are listed, and … stands for the rest.", "Wavevectors q are in the reciprocal axes of the conventional cell.", "The remaining notes are on the crystal's structure and ground state.", "In our tests on oxides, the gap in r²SCAN with a U missed measured ones by 0.5 eV on average, and was about as often too wide as too narrow.", "r²SCAN+U can choose the wrong magnetic order, or give one to a crystal that really has none."], "structure": {"cell": {"a": 8.572, "c": 20.961}, "sites": [["Mn", "6a", 0, 0, -0.0001], ["Fe", "6a", 0, 0, 0.1431], ["Ti", "6a", 0, 0, 0.3526], ["P", "18b", -0.0013, 0.2929, 0.2468], ["O", "18b", 0.0213, 0.1834, 0.9196], ["O", "18b", 0.1413, 0.4674, 0.8539], ["O", "18b", 0.1454, 0.4766, 0.9737], ["O", "18b", 0.1658, 0.4809, 0.2429]], "relaxed_in": "r²SCAN+U (U = 1.7 eV on Mn, 2.5 eV on Fe and 1.4 eV on Ti)", "starting_structure": "a calculated one from the Materials Project"}, "values": {"has_imaginary_modes": false, "highest_frequency_cm-1": 1254, "optical_frequencies_at_gamma_cm-1": [91, 91, 91, 97, 97, 113, 113, 119, 119, 127, 131, 151, 151, 166, 166, 171, 176, 186, 194, 194, 204, 204, 204, 214, 214, 220, 238, 238, 242, 245, 245, 248, 256, 264, 264, 274, 275, 276, 276, 311, 315, 315, 333, 333, 336, 336, 344, 360, 360, 375, 375, 375, 384, 431, 431, 434, 434, 434, 438, 453, 453, 457, 464, 528, 528, 534, 534, 540, 543, 547, 547, 555, 560, 560, 574, 632, 650, 650, 662, 662, 684, 920, 920, 928, 928, 969, 977, 977, 996, 996, 1012, 1012, 1017, 1021, 1021, 1049, 1083, 1093, 1112, 1112, 1122, 1122, 1147, 1194, 1233], "highest_longitudinal_frequency_at_gamma_cm-1": 1254, "frequencies_at_zone_boundary_cm-1": {"q = (1/2, 0, 1/2)": [67, 67, 90, 90, 92, 92, 104, 104, 108, 108, 119, 119, 133, 133, 155, 155, 163, 163, 178, 178, 181, 181, 184, 184, 205, 205, 210, 210, 225, 225, 230, 230, 240, 240, 248, 248, 270, 270, 276, 276, 298, 298, 325, 325, 331, 331, 339, 339, 344, 344, 355, 355, 364, 364, 402, 402, 431, 431, 434, 434, 442, 442, 453, 453, 464, 464, 528, 528, 536, 536, 544, 544, 551, 551, 562, 562, 569, 569, 645, 645, 658, 658, 671, 671, 922, 922, 942, 942, 970, 970, 994, 994, 1006, 1006, 1017, 1017, 1028, 1028, 1076, 1076, 1097, 1097, 1117, 1117, 1166, 1166, 1227, 1227], "q = (0, 1/2, 1)": [70, 82, 89, 90, 95, 98, 100, 104, 114, 114, 120, 123, 124, 126, 129, 136, 149, 162, 167, 167, 171, 188, 196, 197, 202, 215, 215, 218, 224, 228, 230, 233, 239, 246, 264, 266, 268, 269, 273, 278, 302, 308, 315, 320, 326, 328, 330, 333, 338, 340, 352, 363, 364, 366, 387, 402, 419, 429, 429, 437, 442, 450, 450, 454, 458, 470, 519, 528, 531, 539, 541, 549, 549, 552, 556, 560, 569, 582, 645, 654, 655, 660, 665, 675, 920, 929, 931, 946, 965, 981, 993, 993, 1002, 1007, 1015, 1020, 1024, 1029, 1064, 1075, 1096, 1108, 1118, 1120, 1142, 1167, 1229, 1240], "q = (0, 0, 3/2)": [79, 79, 79, 79, 104, 104, 104, 104, 109, 109, 123, 123, 123, 123, 141, 141, 178, 178, 180, 180, 180, 180, 190, 190, 214, 214, 220, 220, 220, 220, 236, 236, 236, 236, 251, 251, 271, 271, 271, 271, 281, 281, 320, 320, 322, 322, 322, 322, 346, 346, 346, 346, 401, 401, 401, 401, 425, 425, 440, 440, 440, 440, 442, 442, 471, 471, 536, 536, 536, 536, 542, 542, 560, 560, 560, 560, 567, 567, 654, 654, 654, 654, 673, 673, 922, 922, 922, 922, 988, 988, 988, 988, 1011, 1011, 1018, 1018, 1018, 1018, 1057, 1057, 1117, 1117, 1117, 1117, 1139, 1139, 1246, 1246]}, "dispersion_cm-1": {"(ζ, 0, 0)": {"ζ = 0": [0, 0, 0, 91, 91, 91, 97, 97, 113, 113, 119, 124, 127, 131, 151, 151, 166, 168, 171, 176, "…", 1122, 1147, 1194, 1195, 1233], "ζ = 3/4*": [72, 79, 87, 89, 93, 98, 103, 105, 106, 110, 122, 125, 133, 134, 136, "…", 1119, 1139, 1160, 1234, 1243], "ζ = 3/2": [70, 82, 89, 90, 95, 98, 100, 104, 114, 114, 120, 123, 124, 126, 129, "…", 1120, 1142, 1167, 1229, 1240]}, "(ζ, ζ, 0)": {"ζ = 0": [0, 0, 0, 91, 91, 91, 97, 97, 113, 113, 119, 124, 127, 131, 151, 151, 166, 168, 171, 176, "…", 1122, 1147, 1194, 1195, 1233], "ζ = 1/3*": [65, 67, 74, 78, 91, 95, 101, 102, 105, 116, 119, 125, 130, 134, 141, "…", 1120, 1155, 1171, 1225, 1234], "ζ = 1/2": [70, 82, 89, 90, 95, 98, 100, 104, 114, 114, 120, 123, 124, 126, 129, "…", 1120, 1142, 1167, 1229, 1240]}, "(0, 0, ζ)": {"ζ = 0": [0, 0, 0, 91, 91, 91, 97, 97, 113, 113, 119, 119, 127, 131, 151, 151, 166, 166, 171, 176, 187, 194, 194, 204, 204, 204, "…", 1112, 1112, 1122, 1122, 1147, 1233, 1254], "ζ = 3/4*": [47, 47, 91, 91, 92, 96, 97, 97, 108, 108, 116, 116, 122, 134, 148, 148, 165, 165, 165, 183, 188, 191, 191, "…", 1113, 1113, 1120, 1120, 1154, 1235, 1253], "ζ = 3/2": [79, 79, 79, 79, 104, 104, 104, 104, 109, 109, 123, 123, 123, 123, 141, 141, 178, 178, 180, 180, 180, 180, 190, 190, 214, 214, 220, 220, 220, 220, 236, 236, 236, 236, 251, 251, 271, 271, 271, 271, 281, 281, 320, 320, "…", 1018, 1018, 1018, 1018, 1057, 1057, 1117, 1117, 1117, 1117, 1139, 1139, 1246, 1246]}}, "density_of_states": {"bin_width_cm-1": 100, "percent_of_modes": [6, 16, 16, 12, 10, 11, 6, 0, 0, 7, 8, 5, 2]}, "mean_frequency_cm-1": 487, "mean_frequency_by_element_cm-1": {"Mn": 158, "Fe": 264, "Ti": 332, "P": 644, "O": 506}, "debye_temperature_of_the_mean_frequency_K": 933, "widest_gap_cm-1": 235, "branch_groups": [{"branches": 66, "range_cm-1": [0, 471], "kinetic_energy_percent": {"O": 66}}, {"branches": 12, "range_cm-1": [519, 582], "kinetic_energy_percent": {"O": 61, "P": 33}}, {"branches": 6, "range_cm-1": [632, 684], "kinetic_energy_percent": {"O": 62, "P": 30}}, {"branches": 14, "range_cm-1": [919, 1049], "kinetic_energy_percent": {"O": 72, "P": 27}}, {"branches": 2, "range_cm-1": [1055, 1083], "kinetic_energy_percent": {"O": 76, "P": 24}}, {"branches": 8, "range_cm-1": [1091, 1254], "kinetic_energy_percent": {"O": 69, "P": 31}}], "zero_point_energy_meV_per_atom": 90.5, "vibrational_free_energy_meV_per_atom": {"50 K": 90, "100 K": 89, "200 K": 82, "298 K": 68, "600 K": -6, "1000 K": -154}, "vibrational_entropy_J_per_K_mol_atoms": {"50 K": 1.0, "100 K": 3.9, "200 K": 10.5, "298 K": 16.3, "600 K": 29.7, "1000 K": 41.3}, "isochoric_heat_capacity_J_per_K_mol_atoms": {"50 K": 2.3, "100 K": 6.5, "200 K": 12.7, "298 K": 16.4, "600 K": 21.6, "1000 K": 23.6}, "isochoric_specific_heat_at_298_K_J_per_g_K": 0.665, "mean_on_site_force_constant_N_per_m": {"Mn": 106, "Fe": 293, "Ti": 392, "P": 988, "O": 349}, "rms_displacement_along_one_axis_at_298_K_Å": {"Mn": 0.097, "Fe": 0.07, "Ti": 0.066, "P": 0.066, "O": 0.098}, "rms_displacement_along_one_axis_at_0_K_Å": {"Mn": 0.049, "Fe": 0.039, "Ti": 0.038, "P": 0.039, "O": 0.06}, "rms_displacement_by_axis_at_298_K_Å": {"Mn": {"c": 0.069, "perpendicular to c": 0.109}, "Fe": {"c": 0.065, "perpendicular to c": 0.073}, "Ti": {"c": 0.061, "perpendicular to c": 0.068}, "P": {"c": 0.073, "perpendicular to c": 0.063}, "O": {"c": 0.097, "perpendicular to c": 0.099}}}, "ground_state": {"method": "r²SCAN+U", "program": "dft", "energy_above_hull_meV_per_atom": 0, "magnetic_order": "antiferromagnetic"}, "notes_on_the_results": {"notes": ["The zone's boundary is listed only where a wave doubles the cell. The softest mode there has 54% of its kinetic energy on O, 16% on Mn and 15% on P. O moves furthest.", "The forces are those of its calculated antiferromagnetic order at 0 K."]}, "run_times": {"this_property": ["r²SCAN+U single point, 163 runs (spin-polarised): from 31 s (36 atoms, 4×4×4 k-mesh) to 3.0 min (72 atoms, 32 k-points) on 16 vCPUs, summing to 4.2 h.", "PBEsol+U single point (36 atoms, 3×3×3 k-mesh, spin-polarised): 34 s on 4 vCPUs (AMD EPYC).", "PBEsol+U single point (36 atoms, 108 k-points, spin-polarised): 28 s on 16 vCPUs (AMD EPYC).", "PBEsol+U relaxation (36 atoms, 3×3×3 k-mesh, spin-polarised, 6 steps): 23 s on 16 vCPUs (AMD EPYC).", "PBEsol+U single point with band energies, 3 runs (36 atoms, 108 k-points, spin-polarised): from 36 s (bands at 19 k-points) to 55 s (bands at 44 k-points) on 16 vCPUs (AMD EPYC), summing to 2.2 min.", "PBEsol+U DFPT permittivity and Born charges with their ground state (36 atoms, 50 k-points, further k-points of its own for the field's response, spin-polarised): 88 s on 16 vCPUs (AMD EPYC).", "phonopy, phonon spectrum and thermal properties from given force constants (36 atoms): 7 s on 4 vCPUs (AMD EPYC).", "phonopy, phonon density of states from given force constants (36 atoms): 3 s on 4 vCPUs (AMD EPYC).", "phonopy, phonon dispersion from given force constants (36 atoms): 2 s on 4 vCPUs (AMD EPYC).", "Together these used 69 vCPU-hours."]}}